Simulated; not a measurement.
{"formula": "La2Cu7Al12", "space_group": "P-3", "property": "relaxed structure and formation energy", "method": {"name": "r²SCAN", "program": "dft", "known_error": "On alloys and other crystals with few anions or none in our tests, it missed measured formation enthalpies by 0.05 eV per atom and volumes by 1.5% on average. Its competing phases and elements may have used any of our builds. Put on one zero, their energies agreed within 0.13 meV per atom in nine of ten, but about one magnetic run in fifty ended in another state."}, "notes": ["A learned potential took the relaxation's first steps, and DFT finished it. No distortion of lower symmetry was looked for, except any that an order of spins or orbitals brings, so the crystal may be unstable against one.", "The hull is built from a list of measured and predicted phases of these elements, in the same method. Most of those were relaxed by a learned potential and then loosely by DFT, which in a few left the potential's cell as it was.", "In our tests the cohesive energies of 22 transition metals missed by 0.4 eV per atom on average, and a compound carries its elements' errors in proportion.", "The states at the Fermi level are averaged over about 0.1 eV.", "A label such as Cu1 counts that element's sites, in the structure's order.", "The formation energy is relative to double hcp La, fcc Cu and fcc Al.", "Our list of phases has no other structure of this formula, so none was compared."], "structure": {"cell": {"a": 10.02, "c": 4.011}, "sites": [["La", "2d", "1/3", "2/3", 0.2408], ["Cu", "1a", 0, 0, 0], ["Cu", "6g", 0.111, 0.4045, 0.7433], ["Al", "6g", 0.0515, 0.6199, 0.7486], ["Al", "6g", 0.1192, 0.8537, 0.2423]], "relaxed_in": "r²SCAN", "before_relaxation": {"source": "a calculated one from the Alexandria database", "space_group": "P-3", "cell": {"a": 10.087, "c": 4.033}, "sites": [["La", "2d", "1/3", "2/3", 0.241], ["Cu", "1a", 0, 0, 0], ["Cu", "6g", 0.1123, 0.4051, 0.7432], ["Al", "6g", 0.0524, 0.6194, 0.7492], ["Al", "6g", 0.119, 0.8539, 0.2442]]}}, "values": {"formation_energy_eV_per_atom": -0.323, "energy_above_hull_meV_per_atom": 62, "cohesive_energy_eV_per_atom": 4.05, "band_gap_eV": 0.0, "states_at_fermi_level_per_eV_per_atom": 0.31, "unenhanced_sommerfeld_coefficient_mJ_per_K2_per_mol_of_atoms": 0.73, "density_g_per_cm3": 4.98, "volume_Å3_per_atom": 16.61, "magnetic_order": "none", "dimensions_of_bonding": 3, "is_polar": false, "nearest_neighbours_Å": {"Cu–Al": 2.46, "La–Cu": 3.16}, "neighbours": {"La": "6 Cu (3 at 3.16 and 3 at 3.17 Å), 12 Al at 3.28 to 3.48 Å and 2 La at 4.01 Å", "Cu1": "6 Al at 2.50 Å", "Cu2": "7 Al at 2.46 to 2.57 Å and 2 La at 3.16 and 3.17 Å", "Al1": "4 Cu at 2.49 to 2.57 Å, 5 Al at 2.74 to 2.91 Å and 3 La (1 at 3.28, 1 at 3.32 and 1 at 3.47 Å) [distorted cuboctahedron]", "Al2": "4 Cu at 2.46 to 2.57 Å, 7 Al at 2.74 to 3.10 Å and 1 La at 3.48 Å"}, "shortest_distances_of_other_pairs_Å": {"Cu–Cu": 3.77}, "lowest_mixture_of_other_formulas": [{"formula": "LaCu2Al5", "space_group": "Immm", "share_of_atoms": 0.571, "formation_energy_eV_per_atom": -0.417, "structure_is_from": "Alexandria"}, {"formula": "LaCu6Al5", "space_group": "Fddd", "share_of_atoms": 0.286, "formation_energy_eV_per_atom": -0.406, "structure_is_by_analogy": true}, {"formula": "CuAl2", "space_group": "Fm-3m", "share_of_atoms": 0.143, "formation_energy_eV_per_atom": -0.211, "structure_is_from": "the Materials Project"}], "energy_above_that_mixture_meV_per_atom": 62}, "notes_on_the_results": {"notes": ["The relaxed crystal is itself among the listed phases, one from Alexandria.", "No lower state came from starting with parallel spins."]}, "run_times": {"relaxation_and_ground_state": ["The learned potential PET-MAD, first guess at the structure, which DFT may not use (21 atoms): 12 s on 4 vCPUs (AMD EPYC).", "r²SCAN single point, 2 runs (21 atoms): 12 s (84 k-points, light settings) and 23 s (36 k-points, spin-polarised) on 4 vCPUs (AMD EPYC).", "r²SCAN single point, 3 runs (21 atoms): from 10 s (84 k-points, spin-polarised, light settings) to 15 s (300 k-points) on 16 vCPUs (AMD EPYC), summing to 35 s.", "r²SCAN relaxation (21 atoms, 144 k-points, 5 steps): 18 s on 16 vCPUs (AMD EPYC).", "r²SCAN single point with band energies (21 atoms, 144 k-points, bands at 116 k-points): 20 s on 16 vCPUs (AMD EPYC).", "Together these used 23 vCPU-minutes."]}}